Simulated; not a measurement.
{"formula": "Cu5Si", "space_group": "Cm", "property": "Bader charges", "method": {"name": "r²SCAN, with Bader's analysis of the density", "program": "our DFT code", "known_error": "In our tests on over 100 crystals, our DFT code's and VASP's mean charges of an element differed by 0.01 e in the median, and by about 0.3 e at most, in perchlorates, where our DFT code's match a calculation with all the electrons."}, "notes": ["A Bader charge is not an oxidation state: in a salt it's usually smaller, and in an alloy it also counts how the atoms share the space.", "Our own script averages the atoms' charges, and gives any maximum of the density on a bond between two like atoms of a non-metal or metalloid to those atoms.", "Electrons between the atoms, as in an electride, count as an atom's unless the density has a maximum there."], "caution": "The crystal's structure or ground state is in some doubt; see the notes after the results.", "structure": {"cell": {"a": 9.313, "b": 2.614, "c": 5.94, "beta": 105.9}, "sites": [["Cu", "2a", 0, 0, 0], ["Cu", "2a", 0.0445, 0, 0.6016], ["Cu", "2a", 0.3243, 0, 0.6729], ["Cu", "2a", 0.3793, 0, 0.2636], ["Cu", "2a", 0.6641, 0, 0.3322], ["Si", "2a", 0.7127, 0, 0.9354]], "relaxed_in": "r²SCAN", "starting_structure": "a calculated one from the Alexandria database"}, "values": {"mean_charges_e": {"Cu": -0.01, "Si": 0.06}, "mean_basin_volumes_Å3": {"Cu": 11.3, "Si": 12.8}}, "ground_state": {"method": "r²SCAN", "program": "our DFT code", "energy_above_hull_meV_per_atom": 53, "magnetic_order": "none"}, "notes_on_the_results": {"notes": ["The remaining notes are on the crystal's structure and ground state.", "Another structure of this formula, one from Alexandria in space group P-62m, lies 38 meV per atom below the crystal."]}, "run_times": {"this_property": ["Our DFT code, r²SCAN single point with Bader charges (6 atoms, 1,536 k-points): 26 s on 16 vCPUs (AMD EPYC)."]}}